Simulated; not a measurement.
{"formula": "LiSr2NH2", "space_group": "Pnma", "property": "spin–orbit splittings at the band edges", "method": {"name": "r²SCAN with spin–orbit coupling", "program": "dft", "known_error": "In our tests on 11 semiconductors with no atom heavier than tellurium, r²SCAN's split-off energies were typically 5% under the measured ones (in Carrier and Wei, arXiv:cond-mat/0403409), while its gaps are usually too narrow, and its spin splittings have had only one test against measurement (Sakano et al., arXiv:1205.3005)."}, "notes": ["The bands, and so the gap, were made self-consistent with spin–orbit coupling, with no atom moved.", "The crystal has an inversion, which with time reversal keeps every level twofold, so no band's spins are split.", "Coordinates of k are in the reciprocal axes of the conventional cell.", "The remaining notes are on the crystal's structure and ground state.", "The gap in r²SCAN is typically 20 to 30% too narrow, by our tests."], "values": {"r²SCAN_gap_without_the_coupling_eV": 1.8, "r²SCAN_gap_with_the_coupling_eV": 1.8, "valence_top_at": "near k = (0, 0.22, 0.22)", "conduction_bottom_at": "Γ", "valence_spin_splitting_meV": 0, "valence_spin_splitting_coefficient_α_eV_Å": 0, "conduction_spin_splitting_meV": 0, "conduction_spin_splitting_coefficient_α_eV_Å": 0}, "structure": {"cell": {"a": 7.23, "b": 3.797, "c": 14.646}, "sites": [["Li", "4c", 0.1199, 0.25, 0.2264], ["Sr", "4c", 0.1181, 0.25, 0.916], ["Sr", "4c", 0.1403, 0.25, 0.6043], ["N", "4c", 0.1278, 0.25, 0.0951], ["H", "4c", 0.1149, 0.25, 0.4308], ["H", "4c", 0.3575, 0.25, 0.7722]], "relaxed_in": "r²SCAN", "starting_structure": "a calculated one from the Materials Project"}, "ground_state": {"method": "r²SCAN", "program": "dft", "energy_above_hull_meV_per_atom": 46, "magnetic_order": "none"}, "notes_on_the_results": {"notes": ["Without the coupling, neither edge is a threefold level that lies clear of the other bands, so no split-off energy is given."]}, "run_times": {"this_property": ["r²SCAN+SOC single point with band energies (24 atoms, 24 k-points, with a search for the band edges over many further k-points): 31 s on 16 vCPUs (AMD EPYC)."]}}